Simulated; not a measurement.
{"material": "β-Al₀.₂₅Ga₁.₇₅O₃/β-Ga₂O₃ on β-Al₀.₂₅Ga₁.₇₅O₃(001)", "family": "junctions of β-Ga₂O₃'s alloys", "design": {"substrate": "beta-Al0.25Ga1.75O3", "face": "001", "first": "beta-Al0.25Ga1.75O3", "second": "beta-Ga2O3"}, "junction": "β-Al₀.₂₅Ga₁.₇₅O₃/β-Ga₂O₃ on β-Al₀.₂₅Ga₁.₇₅O₃(001)", "structure": "β-gallia", "substrate": "β-Al₀.₂₅Ga₁.₇₅O₃", "face": "(001)", "method": {"program": "dft", "version": "0.2.0 for most permittivities and relaxations of superlattices", "settings": "PAW at 520 eV. Each layer is relaxed in r²SCAN as a strained bulk crystal. Its band edges are those of a dielectric-dependent hybrid, which is PBE0 with its share of exact exchange set once to the inverse of the layer's electronic permittivity in r²SCAN. r²SCAN adds the shifts from a finer k-mesh and from spin–orbit coupling. The potentials at the atoms of an r²SCAN superlattice line up the two layers, whose middles are held while the interfaces relax, and the barriers are the mean of its two interfaces'."}, "check_against_measurements": {"summary": "The barrier for electrons was compared with 10 measured junctions of β-(Al,Ga)₂O₃ on β-Ga₂O₃ (Bhuiyan et al., 2020, 2021 and 2023; Wakabayashi et al., 2018), each a valence offset from photoemission plus measured gaps, with up to 52% Al, which was rounded to eighths. Its mean error was 0.07 eV in a value and 0.12 eV in a change between two junctions, but nine of the ten come from one laboratory and are uncertain by 0.15 to 0.2 eV, and four are on (100), which isn't offered here since its calculated value depends by up to 0.2 eV on where the alloy's cell is cut. The barrier for holes, on which the type of alignment rests, failed its check, and the face's effect, alloys with In or more Al, other substrates and the gaps are unchecked.", "properties": {"barrier for electrons": {"bar": "met", "least_change_taken_as_resolved": "0.2 eV"}}, "failed": {"barrier for holes": "an error in a change of 0.133 eV, against a bar of 0.06 and 0.125 for predicting no change"}}, "warnings": "An alloy is one small ordered cell, the interfaces are undoped, and the atoms don't vibrate. Whether a layer could be grown, or would relax its strain, separate or take another structure, is untested.", "definitions": "The barrier for electrons is the second layer's conduction edge less the first's, and that for holes is the first's valence edge less the second's. Of the four methods, the last is the result, and the only one that the check against measurements speaks of. The substrate only sets the lattice in the plane. Strain is positive under tension, against a lattice that in an alloy is interpolated linearly between calculated ones.", "barriers_from_the_first_layer_into_the_second_eV": {"r²SCAN": {"electrons": -0.165, "holes": 0.039}, "HSE06": {"electrons": -0.153, "holes": 0.035}, "dielectric-dependent hybrid": {"electrons": -0.181, "holes": -0.013}, "that hybrid with spin–orbit coupling": {"electrons": -0.181, "holes": -0.013}}, "calculated_alignment": "between straddling and staggered, as one barrier is under 0.1 eV", "layers": [{"material": "β-Al₀.₂₅Ga₁.₇₅O₃", "is_an_ordered_model_of_an_alloy": true, "strains_along_the_cell_vectors_in_the_plane_percent": [0.0, 0.0], "principal_strains_in_the_plane_percent": [0.0, 0.0], "strain_along_the_growth_percent": -0.02, "mean_bonds_A": {"Al–O": 1.944, "Ga–O": 1.994, "Ga–O in tetrahedra": 1.844}, "electronic_permittivity_r2scan": 3.66, "share_of_exact_exchange": 0.273, "orbitals_of_the_edges_r2scan": {"valence": {"O 2p": 0.985, "Ga 4p": 0.006, "Ga 3d": 0.006}, "conduction": {"O 2s": 0.314, "O 2p": 0.026, "Al 3s": 0.04, "Ga 4s": 0.607, "Ga 4p": 0.013}}, "gap_eV": {"r²SCAN": 3.199, "HSE06": 4.338, "dielectric-dependent hybrid": 5.296, "that hybrid with spin–orbit coupling": 5.297}, "structure_before_relaxing_A": {"symbols": ["O", "O", "O", "O", "O", "O", "O", "O", "O", "O", "O", "O", "Al", "Ga", "Ga", "Ga", "Ga", "Ga", "Ga", "Ga"], "cell": [[12.198, 0.0, 0.0], [0.0, 3.023, 0.0], [-1.383838, 0.0, 5.617047]], "positions": [[1.860448, 0.0, 0.617875], [7.959448, 1.5115, 0.617875], [5.694562, 0.0, 1.443581], [11.793562, 1.5115, 1.443581], [9.483009, 0.0, 2.45465], [3.384009, 1.5115, 2.45465], [1.331153, 0.0, 3.162398], [7.430153, 1.5115, 3.162398], [5.1196, 0.0, 4.173466], [-0.9794, 1.5115, 4.173466], [8.953714, 0.0, 4.999172], [2.854714, 1.5115, 4.999172], [7.616155, 0.0, 1.763753], [1.517155, 1.5115, 1.763753], [3.198007, 0.0, 3.853294], [9.297007, 1.5115, 3.853294], [10.816493, 0.0, 1.151495], [4.717493, 1.5115, 1.151495], [-0.002331, 0.0, 4.465552], [6.096669, 1.5115, 4.465552]]}, "structure_after_relaxing_A": {"symbols": ["O", "O", "O", "O", "O", "O", "O", "O", "O", "O", "O", "O", "Al", "Ga", "Ga", "Ga", "Ga", "Ga", "Ga", "Ga"], "cell": [[12.198, 0.0, 0.0], [0.0, 3.023, 0.0], [-1.392654, 0.0, 5.615972]], "positions": [[1.8468, -0.0, 0.60522], [7.918745, 1.5115, 0.66678], [5.764301, 0.0, 1.457642], [11.782381, 1.5115, 1.432715], [9.418602, -0.0, 2.414952], [3.397301, 1.5115, 2.453494], [1.335237, 0.0, 3.164698], [7.413583, 1.5115, 3.123184], [5.131485, 0.0, 4.188862], [-1.013173, 1.5115, 4.158635], [8.913346, -0.0, 4.986986], [2.871451, 1.5115, 5.023259], [7.596848, -0.0, 1.773062], [1.50402, 1.5115, 1.763857], [3.229262, 0.0, 3.862202], [9.281853, 1.5115, 3.82525], [10.782343, -0.0, 1.141464], [4.758623, 1.5115, 1.17413], [-0.010473, -0.0, 4.452689], [6.130927, 1.5115, 4.490641]]}}, {"material": "β-Ga₂O₃", "is_an_ordered_model_of_an_alloy": false, "strains_along_the_cell_vectors_in_the_plane_percent": [-0.46, -0.53], "principal_strains_in_the_plane_percent": [-0.53, -0.46], "strain_along_the_growth_percent": 0.3, "mean_bonds_A": {"Ga–O": 1.993, "Ga–O in tetrahedra": 1.842}, "electronic_permittivity_r2scan": 3.77, "share_of_exact_exchange": 0.266, "orbitals_of_the_edges_r2scan": {"valence": {"O 2p": 0.986, "Ga 3d": 0.007}, "conduction": {"O 2s": 0.32, "O 2p": 0.009, "Ga 4s": 0.657, "Ga 4p": 0.013}}, "gap_eV": {"r²SCAN": 3.073, "HSE06": 4.221, "dielectric-dependent hybrid": 5.102, "that hybrid with spin–orbit coupling": 5.102}, "structure_before_relaxing_A": {"symbols": ["O", "O", "O", "O", "O", "O", "O", "O", "O", "O", "O", "O", "Ga", "Ga", "Ga", "Ga", "Ga", "Ga", "Ga", "Ga"], "cell": [[12.198, 0.0, 0.0], [0.0, 3.023, 0.0], [-1.390733, 0.0, 5.657787]], "positions": [[1.859689, 0.0, 0.622357], [7.958689, 1.5115, 0.622357], [5.69279, 0.0, 1.454051], [11.79179, 1.5115, 1.454051], [9.479996, 0.0, 2.472453], [3.380996, 1.5115, 2.472453], [1.327271, 0.0, 3.185334], [7.426271, 1.5115, 3.185334], [5.114478, 0.0, 4.203736], [-0.984522, 1.5115, 4.203736], [8.947578, 0.0, 5.03543], [2.848578, 1.5115, 5.03543], [7.61399, 0.0, 1.776545], [1.51499, 1.5115, 1.776545], [3.193277, 0.0, 3.881242], [9.292277, 1.5115, 3.881242], [10.81508, 0.0, 1.159846], [4.71608, 1.5115, 1.159846], [-0.007813, 0.0, 4.49794], [6.091187, 1.5115, 4.49794]]}, "structure_after_relaxing_A": {"symbols": ["O", "O", "O", "O", "O", "O", "O", "O", "O", "O", "O", "O", "Ga", "Ga", "Ga", "Ga", "Ga", "Ga", "Ga", "Ga"], "cell": [[12.198, 0.0, 0.0], [0.0, 3.023, 0.0], [-1.383709, 0.0, 5.658251]], "positions": [[1.865232, 0.0, 0.620573], [7.964232, 1.5115, 0.620573], [5.696855, 0.0, 1.444126], [11.795855, 1.5115, 1.444126], [9.482894, 0.0, 2.473753], [3.383894, 1.5115, 2.473753], [1.331397, 0.0, 3.184498], [7.430397, 1.5115, 3.184498], [5.117436, 0.0, 4.214125], [-0.981564, 1.5115, 4.214125], [8.949059, 0.0, 5.037678], [2.850059, 1.5115, 5.037678], [7.598439, 0.0, 1.782496], [1.499439, 1.5115, 1.782496], [3.215851, 0.0, 3.875755], [9.314851, 1.5115, 3.875755], [10.798772, 0.0, 1.152471], [4.699772, 1.5115, 1.152471], [0.015518, 0.0, 4.50578], [6.114518, 1.5115, 4.50578]]}}], "superlattice": {"thicknesses_A": {"β-Al₀.₂₅Ga₁.₇₅O₃": 14.0, "β-Ga₂O₃": 14.1}, "atoms_held": [1, 4, 7, 10, 13, 16, 19, 21, 23, 25, 26, 28, 31, 34, 37, 39, 41, 44, 46, 48, 51, 53, 54, 56, 58, 60, 63, 66, 69, 72, 75, 78, 80, 82, 85, 88, 91, 93, 95, 98], "structure_before_relaxing_A": {"symbols": ["O", "O", "O", "O", "O", "O", "O", "O", "O", "O", "O", "O", "O", "O", "O", "O", "O", "O", "O", "O", "O", "O", "O", "O", "O", "O", "O", "O", "O", "O", "Al", "Al", "Al", "Ga", "Ga", "Ga", "Ga", "Ga", "Ga", "Ga", "Ga", "Ga", "Ga", "Ga", "Ga", "Ga", "Ga", "Ga", "Ga", "Ga", "O", "O", "O", "O", "O", "O", "O", "O", "O", "O", "O", "O", "O", "O", "O", "O", "O", "O", "O", "O", "O", "O", "O", "O", "O", "O", "O", "O", "O", "O", "Ga", "Ga", "Ga", "Ga", "Ga", "Ga", "Ga", "Ga", "Ga", "Ga", "Ga", "Ga", "Ga", "Ga", "Ga", "Ga", "Ga", "Ga", "Ga", "Ga"], "cell": [[12.198, 0.0, 0.0], [0.0, 3.023, 0.0], [5.257093, 0.0, 28.185558]], "positions": [[1.8468, 0.0, 0.60522], [12.652146, 0.0, 6.221192], [11.259492, 0.0, 11.837164], [7.918745, 1.5115, 0.66678], [6.526091, 1.5115, 6.282752], [5.133437, 1.5115, 11.898724], [5.764301, 0.0, 1.457642], [4.371647, 0.0, 7.073614], [2.978993, 0.0, 12.689586], [11.782381, 1.5115, 1.432715], [10.389727, 1.5115, 7.048687], [8.997073, 1.5115, 12.664659], [9.418602, 0.0, 2.414952], [8.025948, 0.0, 8.030924], [6.633294, 0.0, 13.646896], [3.397301, 1.5115, 2.453494], [2.004647, 1.5115, 8.069466], [12.809993, 1.5115, 13.685438], [1.335237, 0.0, 3.164698], [12.140583, 0.0, 8.78067], [7.413583, 1.5115, 3.123184], [6.020929, 1.5115, 8.739156], [5.131485, 0.0, 4.188862], [3.738831, 0.0, 9.804834], [11.184827, 1.5115, 4.158635], [9.792173, 1.5115, 9.774607], [8.913346, 0.0, 4.986986], [7.520692, 0.0, 10.602958], [2.871451, 1.5115, 5.023259], [13.676797, 1.5115, 10.639231], [7.596848, 0.0, 1.773062], [6.204194, 0.0, 7.389034], [4.81154, 0.0, 13.005006], [1.50402, 1.5115, 1.763857], [12.309366, 1.5115, 7.379829], [10.916712, 1.5115, 12.995801], [3.229262, 0.0, 3.862202], [1.836608, 0.0, 9.478174], [9.281853, 1.5115, 3.82525], [7.889199, 1.5115, 9.441222], [10.782343, 0.0, 1.141464], [9.389689, 0.0, 6.757436], [7.997035, 0.0, 12.373408], [4.758623, 1.5115, 1.17413], [3.365969, 1.5115, 6.790102], [14.171315, 1.5115, 12.406074], [12.187527, 0.0, 4.452689], [10.794873, 0.0, 10.068661], [6.130927, 1.5115, 4.490641], [4.738273, 1.5115, 10.106613], [9.889743, 0.0, 17.489628], [8.506034, 0.0, 23.14788], [3.790743, 1.5115, 17.489628], [14.605034, 1.5115, 23.14788], [13.721366, 0.0, 18.313182], [12.337657, 0.0, 23.971432], [7.622366, 1.5115, 18.313182], [6.238657, 1.5115, 23.971432], [5.309405, 0.0, 19.342808], [16.123696, 0.0, 25.00106], [11.408405, 1.5115, 19.342808], [10.024696, 1.5115, 25.00106], [10.739617, 0.0, 14.395303], [9.355908, 0.0, 20.053554], [7.972199, 0.0, 25.711805], [4.640617, 1.5115, 14.395303], [15.454908, 1.5115, 20.053554], [14.071199, 1.5115, 25.711805], [14.525656, 0.0, 15.42493], [13.141947, 0.0, 21.083181], [11.758238, 0.0, 26.741432], [8.426656, 1.5115, 15.42493], [7.042947, 1.5115, 21.083181], [5.659238, 1.5115, 26.741432], [6.159279, 0.0, 16.248483], [4.77557, 0.0, 21.906734], [15.589861, 0.0, 27.564984], [12.258279, 1.5115, 16.248483], [10.87457, 1.5115, 21.906734], [9.490861, 1.5115, 27.564984], [15.62295, 0.0, 18.651552], [14.239241, 0.0, 24.309803], [9.52395, 1.5115, 18.651552], [8.140241, 1.5115, 24.309803], [12.624071, 0.0, 15.08656], [11.240362, 0.0, 20.744811], [9.856653, 0.0, 26.403062], [6.525071, 1.5115, 15.08656], [5.141362, 1.5115, 20.744811], [15.955653, 1.5115, 26.403062], [6.625283, 0.0, 18.021526], [5.241574, 0.0, 23.679778], [12.724283, 1.5115, 18.021526], [11.340574, 1.5115, 23.679778], [9.423738, 0.0, 15.716584], [8.040029, 0.0, 21.374836], [6.65632, 0.0, 27.033086], [3.324738, 1.5115, 15.716584], [14.139029, 1.5115, 21.374836], [12.75532, 1.5115, 27.033086]]}, "structure_after_relaxing_A": {"symbols": ["O", "O", "O", "O", "O", "O", "O", "O", "O", "O", "O", "O", "O", "O", "O", "O", "O", "O", "O", "O", "O", "O", "O", "O", "O", "O", "O", "O", "O", "O", "Al", "Al", "Al", "Ga", "Ga", "Ga", "Ga", "Ga", "Ga", "Ga", "Ga", "Ga", "Ga", "Ga", "Ga", "Ga", "Ga", "Ga", "Ga", "Ga", "O", "O", "O", "O", "O", "O", "O", "O", "O", "O", "O", "O", "O", "O", "O", "O", "O", "O", "O", "O", "O", "O", "O", "O", "O", "O", "O", "O", "O", "O", "Ga", "Ga", "Ga", "Ga", "Ga", "Ga", "Ga", "Ga", "Ga", "Ga", "Ga", "Ga", "Ga", "Ga", "Ga", "Ga", "Ga", "Ga", "Ga", "Ga"], "cell": [[12.198, 0.0, 0.0], [0.0, 3.023, 0.0], [5.257093, 0.0, 28.185558]], "positions": [[1.854491, 0.0, 0.605796], [12.652146, 0.0, 6.221192], [11.255258, 0.0, 11.83996], [7.908231, 1.5115, 0.664082], [6.526091, 1.5115, 6.282752], [5.136144, 1.5115, 11.902986], [5.756646, -0.0, 1.447234], [4.371647, 0.0, 7.073614], [2.982614, 0.0, 12.7006], [11.785172, 1.5115, 1.436394], [10.389727, 1.5115, 7.048687], [8.993146, 1.5115, 12.670107], [9.416322, -0.0, 2.411457], [8.025948, 0.0, 8.030924], [6.637507, 0.0, 13.661391], [3.397952, 1.5115, 2.452077], [2.004647, 1.5115, 8.069466], [12.810237, 1.5115, 13.686546], [1.33609, 0.0, 3.165365], [12.140583, 0.0, 8.78067], [7.410767, 1.5115, 3.121181], [6.020929, 1.5115, 8.739156], [5.131733, 0.0, 4.188893], [3.738831, 0.0, 9.804834], [11.184125, 1.5115, 4.159373], [9.792173, 1.5115, 9.774607], [8.913346, 0.0, 4.986986], [7.520671, 0.0, 10.605901], [2.871451, 1.5115, 5.023259], [13.680065, 1.5115, 10.642093], [7.590511, -0.0, 1.770773], [6.204194, 0.0, 7.389034], [4.819613, 0.0, 13.011369], [1.505099, 1.5115, 1.762409], [12.309366, 1.5115, 7.379829], [10.910282, 1.5115, 12.998687], [3.229836, -0.0, 3.860456], [1.836608, 0.0, 9.478174], [9.281035, 1.5115, 3.821964], [7.889199, 1.5115, 9.441222], [10.785462, -0.0, 1.141082], [9.389689, 0.0, 6.757436], [7.994301, 0.0, 12.37837], [4.75039, 1.5115, 1.162314], [3.365969, 1.5115, 6.790102], [14.173978, 1.5115, 12.408433], [12.187527, 0.0, 4.452689], [10.794527, 0.0, 10.069323], [6.130927, 1.5115, 4.490641], [4.739446, 1.5115, 10.107939], [9.882656, -0.0, 17.484981], [8.506034, 0.0, 23.14788], [3.796073, 1.5115, 17.488282], [14.605034, 1.5115, 23.14788], [13.721366, 0.0, 18.313182], [12.33748, -0.0, 23.963885], [7.622366, 1.5115, 18.313182], [6.240492, 1.5115, 23.972338], [5.309405, 0.0, 19.342808], [16.120907, -0.0, 24.996897], [11.408405, 1.5115, 19.342808], [10.027491, 1.5115, 25.003415], [10.743671, 0.0, 14.399707], [9.355908, 0.0, 20.053554], [7.978653, 0.0, 25.715893], [4.636373, 1.5115, 14.364662], [15.454908, 1.5115, 20.053554], [14.067272, 1.5115, 25.715206], [14.53373, 0.0, 15.433802], [13.141947, 0.0, 21.083181], [11.772596, -0.0, 26.739622], [8.414308, 1.5115, 15.412995], [7.042947, 1.5115, 21.083181], [5.651176, 1.5115, 26.732648], [6.153073, -0.0, 16.244262], [4.77557, 0.0, 21.906734], [15.575076, -0.0, 27.556326], [12.261435, 1.5115, 16.249718], [10.87457, 1.5115, 21.906734], [9.51643, 1.5115, 27.577848], [15.62295, 0.0, 18.651552], [14.234017, 0.0, 24.311901], [9.52395, 1.5115, 18.651552], [8.145311, 1.5115, 24.312832], [12.632966, 0.0, 15.091875], [11.240362, 0.0, 20.744811], [9.869371, 0.0, 26.412247], [6.507623, 1.5115, 15.079908], [5.141362, 1.5115, 20.744811], [15.949374, 1.5115, 26.395021], [6.623574, -0.0, 18.020264], [5.241574, 0.0, 23.679778], [12.725793, 1.5115, 18.023068], [11.340574, 1.5115, 23.679778], [9.416059, -0.0, 15.712543], [8.040029, 0.0, 21.374836], [6.649334, -0.0, 27.020492], [3.34001, 1.5115, 15.710816], [14.139029, 1.5115, 21.374836], [12.764907, 1.5115, 27.059892]]}}, "run_times": ["r²SCAN relaxation of a strained layer in the DFT code, 2 runs (20 atoms): 18 to 27 s each on 16 vCPUs (AMD EPYC).", "r²SCAN bands and permittivity of a strained layer in the DFT code, 2 runs (20 atoms): 74 to 87 s each on 16 vCPUs (AMD EPYC).", "r²SCAN, HSE06, dielectric-dependent hybrid and spin–orbit levels of a strained layer in the DFT code, 2 runs (20 atoms): 90 to 97 s each on 16 vCPUs (AMD EPYC).", "r²SCAN relaxation of the superlattice (100 atoms): 87 s on 16 vCPUs (AMD EPYC)."]}